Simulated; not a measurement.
{"formula": "YIn", "space_group": "Cmcm", "property": "magnetic ground state among collinear orders", "method": {"name": "r²SCAN", "program": "dft", "known_error": "On metals with no moment on V to Ni or in an f shell in our tests, it told rightly whether a magnet has a net moment or is an antiferromagnet in 4 of 7, gave moments to 7 of 18 that have no magnetic order, and made weak magnets' moments several times too large. Its competing phases and elements may have used any of our builds. Put on one zero, their energies agreed within 0.13 meV per atom in nine of ten, but about one magnetic run in fifty ended in another state."}, "notes": ["The moments are spins alone, and a site's is that within a sphere whose radius is about 0.4 of its atom's shortest bond.", "The polarisation is averaged over about 0.1 eV."], "caution": "Some of these results are doubtful; see the notes after them.", "values": {"magnetic_order": "ferromagnetic", "kind_of_order_is_decided_in_this_method": false, "net_moment_μB_per_formula_unit": 0.2, "magnetisation_T": 0.042, "site_moments_μB": {"Y": 0.08}, "spin_polarisation_at_fermi_level_percent": 34, "list_of_orders": [{"order": "parallel spins", "energy_meV_per_magnetic_atom": 0}, {"order": "no moments", "energy_meV_per_magnetic_atom": 4.1}]}, "structure": {"cell": {"a": 4.546, "b": 11.43, "c": 4.36}, "sites": [["Y", "4c", 0, 0.137, 0.25], ["In", "4c", 0, 0.4163, 0.25]], "relaxed_in": "r²SCAN", "starting_structure": "a calculated one from the Alexandria database"}, "ground_state": {"method": "r²SCAN", "program": "dft", "energy_above_hull_meV_per_atom": 0}, "notes_on_the_results": {"notes": ["By their coarse meshes of k-points, the list's energies can be several meV off.", "The magnetic order is undecided, since the lowest states are too close to rank with confidence. The values are for one of them. DFT often gives a metal weak moments that the real one lacks, so this one's may not be real.", "This is the lowest state found from seven collinear starts. The list's distances and energies, per Y, are from rougher runs with fewer k-points, on the structure relaxed from parallel spins. With the two compared states relaxed and with the full k-points, the best other state lies 3.6 meV per Y higher."]}}